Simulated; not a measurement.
{"formula": "Ag2MnCr2Se6", "space_group": "C2/m", "property": "relaxed structure and formation energy", "method": {"name": "r²SCAN", "program": "dft", "known_error": "On compounds other than oxides and halides in our tests, it missed measured formation enthalpies by 0.06 eV per atom and volumes by 1.6% on average. Its competing phases and elements may have used one too. Put on one zero, their energies agreed within 0.13 meV per atom in nine of ten, but about one magnetic run in fifty ended in another state."}, "notes": ["The hull is built from a list of measured and predicted phases of these elements, in the same method. Most of those were relaxed by a learned potential and then loosely by DFT, which in a few left the potential's cell as it was.", "In our tests the cohesive energies of 22 transition metals missed by 0.4 eV per atom on average, and a compound carries its elements' errors in proportion.", "A label such as Se1 counts that element's sites, in the structure's order.", "Our list of phases has no other structure of this formula, so none was compared.", "Its gap is called direct or indirect in the zone of the magnetic cell, which is twice as large as the crystal's primitive cell and folds its bands.", "r²SCAN can choose the wrong magnetic order, or give one to a crystal that really has none."], "caution": "Some of these results are doubtful; see the notes after them.", "structure": {"cell": {"a": 6.359, "b": 11.011, "c": 6.921, "beta": 77.66}, "sites": [["Ag", "4g", 0, 0.1407, 0], ["Mn", "2c", 0, 0, 0.5], ["Cr", "4h", 0, 0.3322, 0.5], ["Se", "4i", 0.2812, 0, 0.7033], ["Se", "8j", 0.2113, 0.1667, 0.2934]], "relaxed_in": "r²SCAN", "before_relaxation": {"source": "a calculated one from the Alexandria database", "space_group": "C2/m", "cell": {"a": 6.392, "b": 11.023, "c": 7.837, "beta": 102.65}, "sites": [["Ag", "4g", 0, 0.1432, 0], ["Mn", "2c", 0, 0, 0.5], ["Cr", "4h", 0, 0.3403, 0.5], ["Se", "4i", 0.3753, 0, 0.6819], ["Se", "8j", 0.1181, 0.1659, 0.3254]]}}, "values": {"formation_energy_eV_per_atom": -0.586, "energy_above_hull_meV_per_atom": 31, "cohesive_energy_eV_per_atom": 3.41, "band_gap_eV": 0.17, "gap_is_direct": false, "least_direct_gap_eV": 0.31, "density_g_per_cm3": 5.95, "volume_Å3_per_atom": 21.52, "magnetic_order": "antiferromagnetic", "kind_of_order_is_decided_in_this_method": true, "net_moment_μB_per_formula_unit": 0.0, "dimensions_of_bonding": 3, "is_polar": false, "nearest_neighbours_Å": {"Mn–Se": 2.5, "Cr–Se": 2.52, "Ag–Se": 2.68}, "neighbours": {"Ag": "6 Se (2 at 2.68, 2 at 2.87 and 2 at 3.22 Å) and 1 Ag at 3.10 Å [AgSe₆ octahedron, uneven bonds, angles 74 to 115°]", "Mn": "6 Se (2 at 2.50 and 4 at 2.53 Å) [MnSe₆ octahedron, angles 87 to 93°]", "Cr": "6 Se (2 at 2.52, 2 at 2.55 and 2 at 2.56 Å) [CrSe₆ octahedron, angles 86 to 93°]", "Se1": "1 Mn at 2.50 Å, 2 Cr at 2.55 Å and 2 Ag at 2.87 Å", "Se2": "2 Cr at 2.52 and 2.56 Å, 1 Mn at 2.53 Å and 2 Ag at 2.68 and 3.22 Å"}, "shortest_distances_of_other_pairs_Å": {"Mn–Cr": 3.66, "Cr–Cr": 3.66, "Ag–Mn": 3.79}, "lowest_mixture_of_other_formulas": [{"formula": "AgMnCr4Se8", "space_group": "F-43m", "share_of_atoms": 0.636, "formation_energy_eV_per_atom": -0.78, "structure_is_by_analogy": true}, {"formula": "Ag2Se", "space_group": "P2_12_12_1", "share_of_atoms": 0.182, "formation_energy_eV_per_atom": -0.132, "structure_is_from": "the Materials Project"}, {"formula": "MnSe2", "space_group": "P-3m1", "share_of_atoms": 0.136, "formation_energy_eV_per_atom": -0.675, "structure_is_by_analogy": true}, {"formula": "AgSe2", "space_group": "Pnnm", "share_of_atoms": 0.045, "formation_energy_eV_per_atom": -0.088, "structure_is_by_analogy": true}], "energy_above_that_mixture_meV_per_atom": 31}, "notes_on_the_results": {"notes": ["DFT reaches this structure both by itself and after a learned potential has taken the relaxation's first steps. No distortion of lower symmetry was looked for, except any that an order of spins or orbitals brings, so the crystal may be unstable against one.", "The crystal's relaxation moved far from the starting structure.", "Through its 6 Se, Ag shares edges with 3 Ag, 2 Mn and 4 Cr, and corners with 2 Mn and 4 Cr. Through its 6 Se, Mn shares edges with 4 Ag and 6 Cr, and corners with 4 Ag. Through its 6 Se, Cr shares edges with 4 Ag, 3 Mn and 3 Cr, and corners with 4 Ag.", "The formation energy is relative to fcc Ag, antiferromagnetic δ-Mn (lower in r²SCAN than its usual form), antiferromagnetic bcc Cr and trigonal Se.", "The MnSe₂ in the mixture lies 46 meV per atom below a measured form, which is in space group Pa-3 (COD 1010097).", "Calculated moments can open a gap as narrow as this crystal's in one that is really a metal, as r²SCAN's do in TaSe₂, though a real gap may also be wider."]}, "run_times": {"relaxation_and_ground_state": ["The learned potential PET-OMat, first guess at the structure, which DFT may not use (11 atoms): 9 s on 4 vCPUs (AMD EPYC).", "r²SCAN single point, 2 runs (11 atoms, spin-polarised): 19 s (32 k-points) and 23 s (45 k-points) on 4 vCPUs (AMD EPYC).", "r²SCAN single point, 26 runs (spin-polarised): from 12 s (11 atoms, 180 k-points, light settings) to 67 s (22 atoms, 96 k-points, light settings) on 16 vCPUs, summing to 13 min.", "r²SCAN relaxation, 5 runs (11 atoms, spin-polarised): from 8 s (36 k-points, 2 steps) to 87 s (180 k-points, 14 steps) on 16 vCPUs (AMD EPYC), summing to 2.6 min.", "r²SCAN single point with band energies, 2 runs (22 atoms, 189 k-points, spin-polarised): 87 s (bands at 35 k-points) and 91 s (bands at 97 k-points) on 16 vCPUs (AMD EPYC).", "Together these used 5.0 vCPU-hours."]}}